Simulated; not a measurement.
{"formula": "InAsS3", "space_group": "Cmc2_1", "property": "Bader charges", "method": {"name": "r²SCAN+rVV10, with Bader's analysis of the density", "program": "our DFT code", "known_error": "In our tests on over 100 crystals, our DFT code's and VASP's mean charges of an element differed by 0.01 e in the median, and by about 0.3 e at most, in perchlorates, where our DFT code's match a calculation with all the electrons."}, "notes": ["Sites are numbered by element in the order of the structure's list, and are given only where an element's atoms differ by 0.05 e or more.", "A Bader charge is not an oxidation state: in a salt it's usually smaller, and in an alloy it also counts how the atoms share the space.", "Our own script averages the atoms' charges, and gives any maximum of the density on a bond between two like atoms of a non-metal or metalloid to those atoms.", "The remaining notes are on the crystal's structure and ground state.", "The gap in r²SCAN+rVV10 is typically 20 to 30% too narrow, by our tests."], "values": {"mean_charges_e": {"In": 1.4, "As": 0.9, "S": -0.77}, "charges_of_unlike_sites_e": {"S1": -0.63, "S2": -0.92, "S3": -0.75}, "mean_basin_volumes_Å3": {"In": 15.1, "As": 15.9, "S": 26.0}}, "structure": {"cell": {"a": 3.692, "b": 18.704, "c": 6.313}, "sites": [["In", "4a", 0, 0.164, 0], ["As", "4a", 0, 0.3546, 0.001], ["S", "4a", 0, 0.0803, 0.3419], ["S", "4a", 0, 0.2505, 0.6501], ["S", "4a", 0, 0.4137, 0.3225]], "relaxed_in": "r²SCAN+rVV10", "starting_structure": "a calculated one from the Alexandria database"}, "ground_state": {"method": "r²SCAN+rVV10", "program": "our DFT code", "energy_above_hull_meV_per_atom": 40, "magnetic_order": "none"}, "run_times": {"this_property": ["Our DFT code, r²SCAN+rVV10 single point with Bader charges (10 atoms, 200 k-points): 35 s on 4 vCPUs (AMD EPYC)."]}}